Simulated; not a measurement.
{"formula": "Cu4Au3Ga2", "space_group": "C2/m", "property": "Mössbauer parameters", "of": {"nucleus": "197Au"}, "method": {"name": "r²SCAN", "program": "dft", "known_error": "Those of linear gold(I) were 11 to 38% too small, and those of square-planar gold(III) up to 1.9 mm/s off, most of all where the measured one is near zero."}, "notes": ["Spin–orbit coupling is left out, which can move the gradients at and beside Au. In our tests it moved some heavy elements' by next to nothing, and Bi's in Bi₂Se₃ by over half."], "structure": {"cell": {"a": 11.646, "b": 3.61, "c": 6.598, "beta": 110.27}, "sites": [["Cu", "4i", 0.108, 0, 0.6895], ["Cu", "4i", 0.3291, 0, 0.007], ["Au", "2a", 0, 0, 0], ["Au", "4i", 0.4224, 0, 0.6338], ["Ga", "4i", 0.2289, 0, 0.2883]], "relaxed_in": "r²SCAN", "starting_structure": "a calculated one from the Alexandria database"}, "values": {"sites": {"Au1": {"isomer_shift_mm_per_s": null, "quadrupole_splitting_mm_per_s": -0.75, "Vzz_1e21_V_per_m2": -7.04, "asymmetry": 0.1, "Vzz_axis": "towards a neighbouring Cu"}, "Au2": {"isomer_shift_mm_per_s": null, "quadrupole_splitting_mm_per_s": -0.83, "Vzz_1e21_V_per_m2": -7.75, "asymmetry": 0.18, "Vzz_axis": "at 36° to its shortest bond (to Ga)"}}}, "ground_state": {"method": "r²SCAN", "program": "dft", "energy_above_hull_meV_per_atom": 39, "magnetic_order": "none"}, "notes_on_the_results": {"notes": ["The parameters are for atoms at rest. Velocities are for the γ ray of 77.3 keV. The splitting has the sign of eQVzz, for the ground level's tabulated quadrupole moment Q of +547 mb (Stone, IAEA, INDC(NDS)-0833, 2021). A site's number counts its element's sites in the structure's order.", "At Au1 the isomer shift comes out as +1.28 mm/s.", "At Au2 the isomer shift comes out as +1.94 mm/s.", "By Löwdin's projections in the DFT code, Au1's d orbitals hold 9.71 electrons, and dxy + dx²−y² − (dxz + dyz)/2 − dz² is −0.02, with z along the axis of Vzz; Au2's d orbitals hold 9.67 electrons, and dxy + dx²−y² − (dxz + dyz)/2 − dz² is 0.00, with z along the axis of Vzz. These counts move charge from anions to cations, so they compare only between sites with like neighbours, and to about 0.03 electron. A positive imbalance makes Vzz more positive, but uneven p orbitals, which aren't counted, often outweigh it.", "The isomer shift is against a source in Pt, from the density at the nucleus by a straight line that is fitted to the measured shifts of 12 sites. It misses those by nearly a fifth of their range, so the shift isn't given as a value."]}, "run_times": {"this_property": ["r²SCAN single point with electric field gradients (9 atoms, 3,159 k-points): 51 s on 16 vCPUs (Intel Xeon).", "r²SCAN single point with electric field gradients on a coarser k-mesh as a check (9 atoms, 1,470 k-points): 55 s on 4 vCPUs (Intel Xeon).", "r²SCAN single point (9 atoms, 800 k-points): 27 s on 16 vCPUs (AMD EPYC).", "Together these used 24 vCPU-minutes."]}}